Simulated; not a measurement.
{"formula": "Nb2MoIn", "space_group": "P4/mmm", "property": "electric field gradients and quadrupole couplings", "method": {"name": "r²SCAN", "program": "dft", "known_error": "In our tests on 74 crystals, 83 quadrupole couplings of various elements lay typically 10% from the measured ones, and within 25% four times in five, though small ones can be far off."}, "notes": ["The gradients are for atoms at rest. Vzz is the tensor's principal value of largest size. A coupling is the size of eQVzz/h, for the isotope's tabulated quadrupole moment Q (Stone, IAEA, INDC(NDS)-0833, 2021).", "Spin–orbit coupling is left out, which can move the gradients at and beside In. In our tests it moved some heavy elements' by next to nothing, and Bi's in Bi₂Se₃ by over half."], "caution": "Some of these results are doubtful; see the notes after them.", "structure": {"cell": {"a": 3.362, "c": 6.436}, "sites": [["Nb", "2g", 0, 0, 0.2232], ["Mo", "1c", 0.5, 0.5, 0], ["In", "1d", 0.5, 0.5, 0.5]], "relaxed_in": "r²SCAN", "starting_structure": "a calculated one from the Alexandria database"}, "values": {"sites": {"Nb": {"Vzz_1e21_V_per_m2": -2.65, "asymmetry": 0.0, "isotope": "93Nb", "quadrupole_coupling_size_MHz": 20.5, "highest_NQR_line_MHz": 3.42}, "Mo": {"Vzz_1e21_V_per_m2": 7.99, "asymmetry": 0.0, "isotope": "95Mo", "quadrupole_coupling_size_MHz": 4.25, "highest_NQR_line_MHz": 1.27}, "In": {"Vzz_1e21_V_per_m2": -3.27, "asymmetry": 0.0, "Vzz_axis": "along c (towards a neighbouring Mo)", "isotope": "115In", "quadrupole_coupling_size_MHz": 61.1, "highest_NQR_line_MHz": 10.2}}}, "ground_state": {"method": "r²SCAN", "program": "dft", "energy_above_hull_meV_per_atom": 72, "magnetic_order": "none"}, "notes_on_the_results": {"notes": ["By Löwdin's projections, In's p orbital along the axis of Vzz holds 0.87 electrons, and the two across it 0.80 each on average. These counts move charge from anions to cations, so they compare only between sites with like neighbours, and to about 0.03 electron. In our tests an imbalance of under 0.2 electron followed the gradient poorly.", "At Nb and Mo, a coarser mesh of k-points may change the gradient by up to a quarter, or by 0.04 × 10²¹ V/m² where it is small."]}, "run_times": {"this_property": ["r²SCAN single point with electric field gradients (4 atoms, 13,824 k-points): 9 s on 16 vCPUs (AMD EPYC).", "r²SCAN single point with electric field gradients (4 atoms, 5,202 k-points): 12 s on 4 vCPUs (AMD EPYC).", "r²SCAN single point (4 atoms, 2,744 k-points): 10 s on 4 vCPUs (AMD EPYC).", "Together these used 3.9 vCPU-minutes."]}}